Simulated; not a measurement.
{"material": "amorphous Ba₃₆Al₃₅Hf₂₉ oxide", "nominal_atomic_percent": {"Al": 14.2, "Ba": 14.6, "Hf": 11.76, "O": 59.43}, "how_its_cells_were_made": "The learned potential PET-MAD-S 1.6 cooled 6 melts of about 99 atoms (starting temperature 4200 to 4500 K) at 93 to 99 K/ps, with its pressure corrected to DFT's, to 45% of their starting temperature, and then to 300 K in a few ps. VASP, in r²SCAN+rVV10 without spin, then relaxed each glass's atoms and volume at 0 K. Springs kept the hot anions from pairing. So fast a quench leaves more disorder than a real glass has, and the composition may really crystallise or unmix.", "cell": "Number 4 of 6. One cell's values scatter about the glass's.", "atoms_in_the_cell": {"Al": 14, "Ba": 14, "Hf": 12, "O": 59}, "structure": {"method": "A learned potential's quench, last relaxed in r²SCAN+rVV10 by our DFT code.", "cubic_cell_side_angstrom": 11.519, "positions_angstrom": {"Al": [[9.46, 3.41, 10.46], [10.67, 0.28, 5.56], [4.27, 10.47, 3.48], [8.21, 0.3, 7.28], [9.37, 0.57, 10.49], [8.34, 10.3, 1.1], [1.63, 11.31, 7.95], [9.17, 8.24, 5.23], [10.55, 9.92, 3.25], [7.05, 7.56, 7.62], [7.17, 9.89, 9.69], [0.82, 1.38, 10.54], [10.36, 7.22, 2.62], [3.82, 5.23, 3.89]], "Ba": [[1.54, 3.96, 2.11], [6.68, 2.53, 1.42], [3.14, 8.53, 9.04], [0.54, 9.54, 0.04], [4.94, 1.14, 9.33], [4.37, 5.52, 7.1], [10.36, 1.51, 2.14], [6.61, 7.35, 3.4], [5.18, 10.04, 6.51], [1.8, 4.72, 9.52], [1.46, 7.53, 5.31], [10.29, 5.93, 7.57], [6.55, 6.02, 10.44], [10.28, 9.36, 8.38]], "Hf": [[0.94, 3.59, 5.59], [10.71, 6.15, 0.04], [7.49, 11.15, 3.99], [4.65, 2.33, 4.76], [3.0, 0.89, 0.93], [3.25, 6.66, 0.63], [7.43, 3.83, 7.62], [7.92, 2.48, 4.95], [1.99, 0.22, 4.59], [9.93, 4.75, 4.06], [5.12, 9.24, 0.67], [10.7, 2.29, 8.06]], "O": [[7.73, 8.34, 9.08], [9.94, 7.67, 0.97], [7.02, 0.17, 5.86], [11.13, 2.91, 10.17], [0.93, 1.27, 8.73], [2.54, 2.13, 5.36], [7.66, 8.13, 6.09], [10.02, 10.36, 1.66], [11.36, 3.26, 3.88], [8.68, 4.3, 5.7], [2.51, 4.78, 5.0], [2.23, 6.59, 7.7], [4.15, 0.42, 4.42], [8.95, 9.6, 4.05], [5.55, 9.82, 10.37], [0.43, 3.86, 7.53], [1.95, 1.0, 2.68], [10.8, 5.54, 2.3], [9.21, 6.86, 3.95], [7.04, 9.15, 1.25], [2.82, 9.88, 4.28], [10.98, 0.4, 11.17], [8.58, 3.42, 3.23], [5.86, 9.86, 3.88], [6.14, 3.56, 9.02], [6.02, 3.16, 6.05], [4.66, 1.64, 0.28], [1.05, 9.93, 8.87], [1.8, 2.42, 0.12], [3.11, 8.58, 0.19], [4.89, 6.25, 4.75], [9.54, 10.91, 6.54], [11.37, 5.34, 5.33], [10.57, 8.1, 6.19], [11.44, 8.44, 3.19], [9.18, 3.7, 8.73], [3.1, 5.94, 2.48], [5.21, 7.25, 1.06], [3.94, 5.8, 10.54], [11.1, 1.91, 6.13], [4.41, 3.62, 3.33], [5.34, 7.77, 7.77], [3.37, 11.24, 7.82], [8.39, 2.06, 6.97], [7.04, 11.08, 8.43], [4.17, 10.68, 1.75], [9.15, 4.89, 11.3], [11.42, 11.24, 4.01], [2.14, 0.0, 10.97], [7.75, 0.17, 2.04], [0.91, 11.25, 6.29], [10.98, 6.95, 9.84], [8.66, 2.03, 11.19], [8.41, 10.61, 10.84], [9.14, 0.94, 4.42], [9.53, 0.69, 8.77], [6.4, 1.65, 3.83], [1.26, 5.98, 0.27], [7.4, 5.83, 7.85]]}}, "density": {"method": "The volume that VASP's r²SCAN+rVV10 gave after the learned potential's quench.", "known_error": "It was 4% from the measured density (root mean square) in 45 oxide glasses and dense films.", "g_per_cm3": 5.85}, "thermal_conductivity": {"method": "Calculated by the harmonic theory of Allen and Feldman, in r²SCAN+rVV10 without spin, by our plane-wave PAW DFT code. That relaxed the cell's atoms again at its volume, to 0.003 eV/Å, and found its force constants by perturbation theory, at 500 eV and Γ. They were interpolated to 4×4×4 wavevectors, with the long-ranged forces of the Born charges. A mode's diffusivity sums its couplings to the others by the heat flux, and we gave that sum's delta function a Gaussian's standard deviation of 1.1 meV, which is four spacings of the lower half of the modes. The modes have Bose–Einstein statistics, and the structure is frozen at every temperature. Anharmonicity, the long free paths of sound waves, any electrons' heat and a film's interfaces are left out.", "known_error": "It usually reads low, and it failed its check on films. For about 55 bulk oxide glasses at room temperature, it gave a median 0.8 of the measured value, and 0.65 to 1.1 for eight in ten. About a quarter of those were measured as diffusivities, which we multiplied by our own heat capacities. For 19 oxide and nitride films the median was 0.8 too, but that range was 0.5 to 1.6, and it predicted the changes between one laboratory's films no better than assuming none. In–Zn and In–Ga–Zn oxides read 0.45 to 0.75, and no oxide of Hf or Zr could be checked. Other temperatures are nearly unchecked, and the cold values can be much lower still, as Si₃N₄'s was at 100 K.", "at_300_k_w_per_m_k": 0.547, "along_x_y_and_z_at_300_k_w_per_m_k": [0.538, 0.5, 0.602], "by_temperature_w_per_m_k": {"100 K": 0.29, "150 K": 0.386, "200 K": 0.457, "250 K": 0.509, "300 K": 0.547, "400 K": 0.594, "500 K": 0.621, "600 K": 0.638}}, "dielectric_response": {"method": "Perturbation theory in r²SCAN+rVV10 by our DFT code, on a shifted 2×2×2 mesh, with the ions' part from the harmonic modes at Γ. One soft mode can dominate that part in a cell.", "known_error": "These weren't themselves checked against measurements. In 356 oxide cells both constants were a median 2% above those of a method in VASP, whose static constant erred by about 25% against measured oxides. That one was 1.6 to 1.8 times too high for five of nine films with much La or Zr, and only 0.4 to 0.6 of the four highest measured constants, those of Nb₂O₅, SrTa₂O₆, LaLuO₃ and a bismuth borate.", "electronic_dielectric_constant": 3.36, "static_dielectric_constant": 12.8, "mean_born_charges_e": {"Al": 2.68, "Ba": 2.68, "Hf": 4.32, "O": -2.15}}, "run_times": ["r²SCAN+rVV10 relaxation, perturbation theory with a field and Allen–Feldman sums in our DFT code (99 atoms): 826 s on 16 vCPUs (AMD EPYC)."]}